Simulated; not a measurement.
{"formula": "K2N3", "space_group": "Fdd2", "property": "electric field gradients and quadrupole couplings", "method": {"name": "r²SCAN+rVV10", "program": "dft", "known_error": "In our tests on 74 crystals, 83 quadrupole couplings of various elements lay typically 10% from the measured ones, and within 25% four times in five, though small ones can be far off."}, "notes": ["The gradients are for atoms at rest. Vzz is the tensor's principal value of largest size. A coupling is the size of eQVzz/h, for the isotope's tabulated quadrupole moment Q (Stone, IAEA, INDC(NDS)-0833, 2021). A site's number counts its element's sites in the structure's order.", "The remaining notes are on the crystal's structure and ground state.", "r²SCAN makes azides too stable beside N₂. So an azide can seem stable though the real one would release energy by giving off N₂."], "caution": "Some of these results are doubtful; see the notes after them.", "structure": {"cell": {"a": 10.37, "b": 30.532, "c": 4.209}, "sites": [["K", "16b", 0.0443, 0.19, 0], ["N", "8a", 0, 0, 0.2499], ["N", "16b", 0.1112, 0.4924, 0.7499]], "relaxed_in": "r²SCAN+rVV10", "starting_structure": "a calculated one from the Alexandria database"}, "values": {"sites": {"K": {"Vzz_1e21_V_per_m2": -1.38, "asymmetry": 0.66, "isotope": "39K", "quadrupole_coupling_size_MHz": 2.0, "highest_NQR_line_MHz": 1.07}, "N1": {"Vzz_1e21_V_per_m2": -1.38, "asymmetry": 0.28, "Vzz_axis": "towards a neighbouring N", "isotope": "14N", "quadrupole_coupling_size_MHz": 0.684, "highest_NQR_line_MHz": 0.561}, "N2": {"Vzz_1e21_V_per_m2": 4.23, "asymmetry": 0.02, "Vzz_axis": "towards a neighbouring N", "isotope": "14N", "quadrupole_coupling_size_MHz": 2.09, "highest_NQR_line_MHz": 1.58}}}, "ground_state": {"method": "r²SCAN+rVV10", "program": "dft", "energy_above_hull_meV_per_atom": 115, "magnetic_order": "none"}, "notes_on_the_results": {"notes": ["By Löwdin's projections, N1's p orbital along the axis of Vzz holds 1.11 electrons, and the two across it 1.21 each on average; N2's p orbital along the axis of Vzz holds 1.20 electrons, and the two across it 1.37 each on average. These counts move charge from anions to cations, so they compare only between sites with like neighbours, and to about 0.03 electron. In our tests an imbalance of under 0.2 electron followed the gradient poorly.", "At K, a coarser mesh of k-points may change the gradient by up to a quarter, or by 0.04 × 10²¹ V/m² where it is small."]}, "run_times": {"this_property": ["r²SCAN+rVV10 single point with electric field gradients, 2 runs (10 atoms): 30 s (540 k-points) and 91 s (1,280 k-points) on 16 vCPUs (Intel Xeon).", "r²SCAN+rVV10 single point (10 atoms, 288 k-points): 28 s on 16 vCPUs (Intel Xeon).", "Together these used 40 vCPU-minutes."]}}